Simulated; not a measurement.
{"formula": "AlTi2O5", "space_group": "Cmcm", "property": "a calculation that gave no result", "of": {"calculation": "magnetocrystalline anisotropy", "settings": {"functional": "r2SCAN", "self-consistent": false}}, "method": {"name": "magnetocrystalline anisotropy, for the crystal as relaxed in r²SCAN+U (U = 1.4 eV on Ti)", "program": "dft"}, "notes": ["The remaining notes are on the crystal's structure and ground state.", "r²SCAN+U can choose the wrong magnetic order, or give one to a crystal that really has none.", "A U can give moments to a compound with one d electron that really has none, as it does the metal SrVO₃, and VO₂, whose ions really pair."], "caution": "The crystal's structure or ground state is in some doubt; see the notes after the results.", "structure": {"cell": {"a": 3.714, "b": 9.852, "c": 9.541}, "sites": [["Al", "4c", 0, 0.1889, 0.25], ["Ti", "8f", 0, 0.1312, 0.5737], ["O", "4c", 0, 0.7397, 0.25], ["O", "8f", 0, 0.0558, 0.1165], ["O", "8f", 0, 0.3128, 0.085]], "relaxed_in": "r²SCAN+U (U = 1.4 eV on Ti)", "starting_structure": "a calculated one from the Alexandria database"}, "ground_state": {"method": "r²SCAN+U", "program": "dft", "energy_above_hull_meV_per_atom": 34, "magnetic_order": "ferromagnetic", "kind_of_order_is_decided_in_this_method": false}, "notes_on_the_results": {"notes": ["The anisotropy is not settled, since r²SCAN loses the gap that the crystal has in its ground state. The finest k-mesh has 240 points, with a smearing of 0.1 eV.", "The remaining notes are on the crystal's structure and ground state.", "The magnetic order is undecided, since the lowest states are too close to rank with confidence."]}, "run_times": {"this_calculation": ["r²SCAN single point with force-theorem magnetic anisotropy, stopped by an error (16 atoms, 96 k-points, spin-polarised): 20 s on 16 vCPUs (Intel Xeon).", "r²SCAN single point (16 atoms, 96 k-points, spin-polarised): 22 s on 4 vCPUs (AMD EPYC).", "r²SCAN single point (16 atoms, 240 k-points, spin-polarised): 29 s on 16 vCPUs (Intel Xeon).", "pymatgen, Ewald sums of magnetic dipoles: 1 s on 4 vCPUs (AMD EPYC).", "Together these used 15 vCPU-minutes."]}}